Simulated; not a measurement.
{"formula": "Ca2AgAuP2", "space_group": "P-6m2", "property": "electric field gradients and quadrupole couplings", "method": {"name": "r²SCAN", "program": "dft", "known_error": "These runs use's own PAW data, which differ from the ground state's."}, "notes": ["The gradients are for atoms at rest. Vzz is the tensor's principal value of largest size. A coupling is the size of eQVzz/h, for the isotope's tabulated quadrupole moment Q (Stone, IAEA, INDC(NDS)-0833, 2021). A site's number counts its element's sites in the structure's order.", "Spin–orbit coupling is left out, which can move the gradients at and beside Au. In our tests it moved some heavy elements' by next to nothing, and Bi's in Bi₂Se₃ by over half."], "caution": "Some of these results are doubtful; see the notes after them.", "structure": {"cell": {"a": 4.29, "c": 7.837}, "sites": [["Ca", "2g", 0, 0, 0.2501], ["Ag", "1c", "1/3", "2/3", 0], ["Au", "1f", "2/3", "1/3", 0.5], ["P", "1d", "1/3", "2/3", 0.5], ["P", "1e", "2/3", "1/3", 0]], "relaxed_in": "r²SCAN", "starting_structure": "a calculated one from the Open Quantum Materials Database"}, "values": {"sites": {"Ca": {"Vzz_1e21_V_per_m2": 0.01}, "Ag": {"Vzz_1e21_V_per_m2": 22.5, "asymmetry": 0.0}, "Au": {"Vzz_1e21_V_per_m2": 50.0, "asymmetry": 0.0, "Vzz_axis": "along c", "isotope": "197Au", "quadrupole_coupling_size_MHz": 661, "highest_NQR_line_MHz": 330}, "P1": {"Vzz_1e21_V_per_m2": -6.36, "asymmetry": 0.0}, "P2": {"Vzz_1e21_V_per_m2": -3.04, "asymmetry": 0.0}}}, "ground_state": {"method": "r²SCAN", "program": "dft", "energy_above_hull_meV_per_atom": 14, "magnetic_order": "none"}, "notes_on_the_results": {"notes": ["By Löwdin's projections in the DFT code, Au's d orbitals hold 9.62 electrons, and dxy + dx²−y² − (dxz + dyz)/2 − dz² is −0.07, with z along the axis of Vzz. These counts move charge from anions to cations, so they compare only between sites with like neighbours, and to about 0.03 electron. A positive imbalance makes Vzz more positive, but uneven p orbitals, which aren't counted, often outweigh it.", "The gradient at Au is less sure than the known error says. Those of linear gold(I) were 11 to 38% too small, and those of square-planar gold(III) up to 1.9 mm/s off, most of all where the measured one is near zero.", "At Ca, Ag, P1 and P2, a coarser mesh of k-points may change the gradient by up to a quarter, or by 0.04 × 10²¹ V/m² where it is small.", "At Ca the asymmetry comes out as 0.00, and 43Ca's coupling and highest NQR line as 0.012 and 0.003 MHz. Only Vzz is given as a value, and it shows only that the gradient is near zero, since in a metal so small a one may be mostly the k-mesh's noise."]}, "run_times": {"this_property": ["r²SCAN single point with electric field gradients (6 atoms, 3,971 k-points): 38 s on 4 vCPUs (Intel Xeon).", "r²SCAN single point with electric field gradients on a coarser k-mesh as a check (6 atoms, 1,800 k-points): 40 s on 4 vCPUs (Intel Xeon).", "r²SCAN single point (6 atoms, 1,008 k-points): 23 s on 4 vCPUs (AMD EPYC).", "Together these used 6.7 vCPU-minutes."]}}